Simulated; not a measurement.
{"formula": "LuCuSi", "space_group": "P6_3/mmc", "property": "optical response and colour of a metal", "method": {"name": "r²SCAN", "program": "dft", "known_error": "In our tests on 21 metals, its reflectance near 633 nm missed the measured one by 4 percentage points in the median, but by 19 to 28 in copper, TiN and AuAl₂, and in an earlier test by 38 in VN."}, "notes": ["The spectrum is that of independent particles, without local fields or spin–orbit coupling. The free electrons' damping isn't calculated, but taken as 0.1 eV. The transitions between bands are smeared by 0.1 eV, and their lifetimes, which would smooth peaks and dips, are left out.", "A reflectance is a flat surface's at normal incidence, and the colour is that of its mirror reflection in daylight. They and ε are means over polarisations. The film is free-standing and has that mean ε, and the sunlight is AM1.5G. The sphere is far smaller than the wavelength, and a value for a range is a mean over photon energy.", "r²SCAN puts the filled d bands of Cu too high, so any transitions from them begin too low, in a true metal by some tenths of an eV.", "The lowest plasmon is taken as the first energy at which ε₁ rises through zero with an ε₂ under 2, or under 5 if that zero is sharp. The strongest peak of energy loss can lie far higher. Over 8 eV ε₁ often grazes zero, so the plasmon can be many eV wide, and another zero could have counted. Its energy hasn't been tested against measurement."], "values": {"unscreened_plasma_energy_of_free_electrons_eV": 3.3, "least_unscreened_plasma_energy_over_polarisations_eV": 2.57, "polarisation_of_plasmon_and_onset": "across c", "lowest_plasmon_eV": 16.18, "interband_onset_eV": null, "reflectance_percent": {"450 nm": 36, "550 nm": 58, "633 nm": 65, "650 nm": 65}, "permittivity_at_633_nm": {"ε1": -10, "ε2": 21}, "interband_ε2": {"0.5 eV": 7.1, "0.75 eV": 24, "1 eV": 58, "1.25 eV": 35, "1.5 eV": 22, "2 eV": 19, "3 eV": 7.1, "5 eV": 11}, "plasmonic_quality_−ε1/ε2_at_633_nm": 0.47, "colour_CIELAB": {"L*": 80, "a*": 1, "b*": 22, "C*": 22}, "sunlight_absorbed_by_an_opaque_piece_percent": 43, "daylight_through_a_10_nm_film_percent": 35, "width_of_hyperbolic_range_eV": 0.17, "absorption_of_a_small_sphere_in_water_um2_per_um3": {"400 to 700 nm": 24, "700 to 1350 nm": 4.0}, "mean_interband_ε2_from_800_to_2500_nm": 33}, "structure": {"cell": {"a": 4.066, "c": 7.275}, "sites": [["Lu", "2a", 0, 0, 0], ["Cu", "2c", "1/3", "2/3", 0.25], ["Si", "2d", "1/3", "2/3", 0.75]], "relaxed_in": "r²SCAN", "starting_structure": "a measured one from the Crystallography Open Database"}, "ground_state": {"method": "r²SCAN", "program": "dft", "energy_above_hull_meV_per_atom": 0, "magnetic_order": "none"}, "notes_on_the_results": {"notes": ["The free electrons' plasma energy is 3.30 eV (3.6 across c and 2.6 along c). The plasmon is given for light polarised across c, where the crystal conducts best. That polarisation's ε₁ first rises through zero at 0.64 eV, but with an ε₂ of 8.4 that is too damped to count as a plasmon. The lowest zero that is sharp, or has little loss, is the plasmon at 16.18 eV.", "Up to 8 eV, the mean ε₂ of the transitions between bands has local peaks of 63 at 1.0 eV and 12 at 4.6 eV. For light polarised across c, the ε₂ of the transitions between bands is already over 1 at 0.3 eV, the lowest energy that is looked at, so no onset is given. A clear window, in which it stays under 1 just above the plasmon, is looked for only where the plasmon lies under 5 eV.", "At 633 nm, depending on the polarisation, it reflects 67% across c and 62% along c, a contrast of 4 points by the unrounded values.", "Between 0.5 and 5 eV, a small sphere of it in water absorbs with its most prominent peak at 2.52 eV, where its cross-section for each volume is 34 μm² per μm³ and ε is −2.4 + 7.7i for the polarisation that absorbs most. By 5 eV that cross-section has risen further, to 47. The sphere's plasmon needs ε₁ near −3.5 and a small ε₂.", "From 0.41 eV to 0.58 eV the crystal is hyperbolic: ε₁ is negative for one polarisation and positive for another, and in both larger in size than ε₂. The loss matters least at 0.48 eV, where ε is −35 + 17i across c and 36 + 17i along c. Its lower end is set by the positive ε₁, and just beyond it ε is 18 + 20i along c. Its upper end is set by the negative ε₁, and just beyond it ε is −9.0 + 9.5i across c."]}, "run_times": {"this_property": ["r²SCAN single point with independent-particle optics (6 atoms, 726 k-points, 42 empty bands): 7.4 min on 4 vCPUs (AMD EPYC)."]}}